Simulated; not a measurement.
{"formula": "Y4Zr3O12", "space_group": "P1", "property": "surface energy and band edges", "of": {"face": "(1 1 1)", "terminations": ["3 O, with 2 O at 0.32 Å beneath it as cut", "2 O, with O at 0.18 Å beneath it as cut"]}, "method": {"name": "r²SCAN on a slab", "program": "dft"}, "notes": ["The cut breaks 9.8 Y–O (2.26 to 2.44 Å) and 4.9 Zr–O (2.14 to 2.22 Å) bonds per nm², for the two new faces together.", "The slab's two sides differ, so its energy and stress are their means, and any pair of numbers is in the order of the terminations.", "The slab is bare and stoichiometric. A learned potential (PET-OMat) chose its cut.", "The remaining notes are on the crystal's structure and ground state.", "The gap in r²SCAN is typically 20 to 30% too narrow, by our tests."], "caution": "Some of these results are doubtful; see the notes after them.", "values": {"mean_surface_energy_J_per_m2": null, "ionisation_energy_eV": null, "electron_affinity_eV": null}, "structure": {"cell": {"a": 6.373, "b": 6.394, "c": 6.392, "alpha": 98.85, "beta": 99.26, "gamma": 99.69}, "sites": [["Y", "1a", 0, 0, 0], ["Y", "1a", 0.0912, 0.2527, 0.5551], ["Y", "1a", 0.3928, 0.7812, 0.7246], ["Y", "1a", 0.5581, 0.0796, 0.2558], ["Zr", "1a", 0.3122, 0.5295, 0.1651], ["Zr", "1a", 0.7021, 0.3934, 0.8627], ["Zr", "1a", 0.8401, 0.7004, 0.4696], ["O", "1a", 0.0188, 0.3544, 0.954], ["O", "1a", 0.106, 0.9509, 0.679], ["O", "1a", 0.1141, 0.5733, 0.4223], ["O", "1a", 0.2724, 0.2283, 0.2738], ["O", "1a", 0.2769, 0.8077, 0.0493], ["O", "1a", 0.3815, 0.4461, 0.8044], ["O", "1a", 0.5209, 0.783, 0.4239], ["O", "1a", 0.6262, 0.0795, 0.9188], ["O", "1a", 0.6447, 0.4837, 0.1815], ["O", "1a", 0.7534, 0.3165, 0.5493], ["O", "1a", 0.7715, 0.7043, 0.7838], ["O", "1a", 0.8764, 0.9546, 0.2981]], "relaxed_in": "r²SCAN", "starting_structure": "a calculated one from the Materials Project", "slab": {"atoms": 114, "thickness_A": 18.2, "surface_cell": {"a": 9.73, "b": 9.71, "gamma": 60.3}}}, "ground_state": {"method": "r²SCAN", "program": "dft", "energy_above_hull_meV_per_atom": 7, "magnetic_order": "none"}, "notes_on_the_results": {"notes": ["As cut, the slab has an electric field inside, from a polar cut or from charge that passes between its sides, and it wasn't relaxed. Another termination of this face needn't have one. Such a field tilts a slab's levels, and makes its energy depend on its thickness. So its figures are unreliable, and none is given as a value.", "The remaining notes are on the crystal's structure and ground state.", "The crystal lies 7 meV per atom above another structure of this formula, one from the Materials Project in space group P-1."], "on_the_method": {"known_error": "None applies, since it gives no value."}}, "run_times": {"this_property": ["The learned potential PET-OMat, first guess at the structure, which DFT may not use (19 atoms): 15 s on 4 vCPUs (AMD EPYC).", "The learned potential PET-OMat, screening and relaxations of candidate slabs, 5 runs (at most 128 atoms): from 78 s (1 face) to 16 min (22 faces) on 16 vCPUs (AMD EPYC), summing to 23 min.", "r²SCAN single point, 20 runs: from 9 s (19 atoms, 72 k-points) to 12 min (171 atoms, 24 k-points, cell with vacuum) on 16 vCPUs (AMD EPYC), summing to 36 min.", "r²SCAN single point (19 atoms, 64 k-points): 25 s on 4 vCPUs (AMD EPYC).", "r²SCAN relaxation in a fixed cell, 6 runs (cell with vacuum): from 38 s (76 atoms, 6 k-points, 5 steps) to 2.6 min (171 atoms, 4 k-points, 7 steps) on 16 vCPUs (AMD EPYC), summing to 10 min.", "r²SCAN single point with band energies, 3 runs (cell with vacuum): from 2.5 min (114 atoms, 8 k-points, bands at 17 k-points) to 5.6 min (171 atoms, 6 k-points, bands at 14 k-points) on 16 vCPUs (AMD EPYC), summing to 14 min.", "r²SCAN single point with band energies, 2 runs (19 atoms, bands at 1 k-point): 13 s (3×3×3 k-mesh) and 14 s (36 k-points) on 4 vCPUs (AMD EPYC).", "HSE06 single point with band energies (19 atoms, 3×3×3 k-mesh, bands at 7 k-points): 26 s on 16 vCPUs (AMD EPYC).", "HSE06 single point, 3 runs (2 k-points, cell with vacuum): from 63 s (76 atoms) to 2.6 min (114 atoms) on 16 vCPUs (AMD EPYC), summing to 6.1 min.", "Together these used 24 vCPU-hours.", "These runs were for 5 cuts of its faces together."]}}